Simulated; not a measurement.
{"formula": "SrIn2O4", "space_group": "Pnma", "property": "relaxed structure and ground state", "method": {"name": "rVV10", "program": "VASP 6.6.1", "in_general": "The crystal is relaxed with density functional theory in VASP, a plane-wave PAW code, using rVV10, a nonlocal van der Waals functional, with spin. DFT starts from a learned potential's guess (PET-MAD or PET-OMat) where that lies near the starting structure, and from the starting structure too where the guess goes far. A few collinear magnetic orders are tried wherever a moment survives, and the relaxation keeps the starting symmetry unless such an order lowers it. All this is at 0 K, for perfectly ordered crystals, without zero-point energy, spin–orbit coupling or a Hubbard U. VASP gives the energies, forces and stresses, and our own optimiser moves the atoms and the cell, with the stress corrected for the finite cutoff."}, "structure": {"cell": {"a": 9.977, "b": 3.332, "c": 11.683}, "sites": [["Sr", "4c", 0.2442, 0.25, 0.1523], ["In", "4c", 0.0702, 0.25, 0.3887], ["In", "4c", 0.0813, 0.25, 0.8935], ["O", "4c", 0.0818, 0.25, 0.5746], ["O", "4c", 0.2932, 0.25, 0.8311], ["O", "4c", 0.3782, 0.25, 0.5219], ["O", "4c", 0.4767, 0.25, 0.2825]], "relaxed_in": "rVV10", "starting_structure": "a measured one from the Crystallography Open Database", "before_relaxation": {"space_group": "Pnma", "cell": {"a": 9.809, "b": 3.265, "c": 11.449}, "sites": [["Sr", "4c", 0.2447, 0.25, 0.1528], ["In", "4c", 0.0708, 0.25, 0.3889], ["In", "4c", 0.0804, 0.25, 0.8936], ["O", "4c", 0.083, 0.25, 0.571], ["O", "4c", 0.296, 0.25, 0.827], ["O", "4c", 0.379, 0.25, 0.519], ["O", "4c", 0.477, 0.25, 0.278]]}}, "values": {"volume_Å3_per_atom": 13.87, "density_g_per_cm3": 6.52, "formation_energy_eV_per_atom": -2.147, "band_gap_eV": 1.64, "least_direct_gap_eV": 1.69, "magnetic_order": "none"}, "measured": ["Measured at an unlisted temperature: a = 9.809 Å, b = 3.265 Å and c = 11.449 Å (Zeitschrift für anorganische und allgemeine Chemie, 1973; COD 2002261). The relaxed volume is 5.9% larger. In the measured cell, the relaxed fractional coordinates put every atom within 0.06 Å of its measured place."], "notes_on_the_results": {"notes": ["Relaxed SrIn₂O₄: space group Pnma, 28 atoms in the primitive cell, 13.87 Å³ per atom, 6.52 g/cm³", "Neighbours: Sr has 8 O at 2.57 to 2.78 Å. In1 and In2 have 6 O at 2.17 to 2.29 Å [InO₆ octahedron, angles 81 to 105°]. O1, O2 and O3 have 3 In at 2.17 to 2.29 Å and 2 Sr at 2.57 to 2.70 Å. O4 has 3 In (2 at 2.19 and 1 at 2.21 Å) and 2 Sr at 2.77 and 2.78 Å. The shortest Sr–In distance is 3.26 Å, Sr–Sr 3.33 Å and In–In 3.33 Å.", "Formation energy: −2.147 eV per atom, from fcc Sr (space group Fm-3m), fcc In (space group Fm-3m, not its usual form) and O₂ molecules.", "Magnetism: no moments survive from a start with parallel spins.", "Band gap (rVV10): 1.64 eV, indirect, from a point near k = (0.5, 0.15, 0.5) to Γ. The least direct gap is 1.69 eV, at Γ. Here k is in the reciprocal axes of the conventional cell."]}, "run_times": {"this_calculation": ["VASP, rVV10 single point, 2 runs (28 atoms): 3.0 min (12 k-points, spin-polarised, light settings) and 4.0 min (81 k-points) on 32 vCPUs (AMD EPYC).", "The learned potential PET-OMat, finite-difference Hessian to precondition DFT's relaxation (28 atoms): 13 s on 4 vCPUs (AMD EPYC).", "VASP, rVV10 relaxation (28 atoms, 12 k-points, 5 steps): 7.5 min on 32 vCPUs (AMD EPYC).", "VASP, rVV10 single point with band energies (28 atoms, 24 k-points, bands at 95 k-points): 14 min on 32 vCPUs (AMD EPYC).", "Together these used 15 vCPU-hours."]}}